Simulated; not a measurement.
{"formula": "Al2Te5", "space_group": "C2/m", "property": "one free layer's structure and bands, and the energy to peel it off the crystal", "method": {"name": "r²SCAN+rVV10, with HSE06 for the gap that is marked so", "program": "dft", "known_error": "In our tests its exfoliation energies lay within the wide scatter of measurements for three crystals and 35% under the one measurement for a fourth, the gaps of 11 monolayers were on average a fifth narrower than tunnelling spectra give on a substrate (which itself narrows them), and the ionisation energies of three dichalcogenides were within 0.15 eV of the usual values on a substrate, so that with the narrow gaps their affinities came out 0.4 to 0.6 eV too large, while wide-gap BN's ionisation energy was 1.5 eV too small. Those tests were all without HSE06."}, "notes": ["Here k is in the reciprocal vectors of the layer's cell.", "The layer's other figures leave out spin–orbit coupling.", "The shortest contact between the crystal's layers is Te–Te.", "The layer was relaxed with about 14 Å of vacuum between its images, keeping its symmetry, and wasn't tested for distortions or unstable vibrations. Its cell is converged to about 0.3% by its stress, with any steps made between relaxations in fixed cells.", "The space group and the ground state are the bulk crystal's, as are the sizes of the errors in the later notes, though their warnings about the method hold for the layer too.", "The remaining notes are on the crystal's structure and ground state.", "Without spin–orbit coupling, a narrow gap in r²SCAN+rVV10 of a compound of Sb, Te, Hg or Tl can be too wide as well as too narrow."], "caution": "Some of these results are doubtful; see the notes after them.", "values": {"exfoliation_energy_meV_per_Å2": 16.7, "exfoliation_energy_meV_per_atom": 79, "layer_band_gap_eV": 1.58, "layer_gap_is_direct": false, "layer_least_direct_gap_eV": 1.74, "layer_valence_top_at": "a point near k = (0.04, 0.48)", "layer_conduction_bottom_at": "Γ", "layer_band_gap_hse06_eV": 1.92, "layer_band_gap_with_spin_orbit_eV": 1.49, "layer_ionisation_energy_eV": 5.16, "layer_electron_affinity_eV": 3.58, "layer_magnetic_order": "none", "layer_thickness_between_outermost_nuclei_Å": 4.1, "layer_strain_when_freed_percent": {"least": -0.3, "greatest": 0.0}, "layer_spacing_in_the_crystal_Å": 6.81, "shortest_contact_between_layers_Å": 4.09}, "structure": {"free_layer": {"layer_group_in_its_standard_setting": "c2/m11", "cell": {"a": 4.154, "b": 8.282, "gamma": 104.53}, "columns": ["element", "x", "y", "height_Å"], "atoms": [["Al", 0.694, 0.388, -1.001], ["Al", 0.306, 0.612, 1.001], ["Te", 0.5481, 0.0962, -2.052], ["Te", 0.2911, 0.5822, -1.658], ["Te", 0.0, 0.0, 0.0], ["Te", 0.7089, 0.4178, 1.658], ["Te", 0.4519, 0.9038, 2.052]], "relaxed_in": "r²SCAN+rVV10"}, "bulk_crystal": {"cell": {"a": 13.706, "b": 4.168, "c": 9.944, "beta": 126.8}, "sites": [["Al", "4i", 0.3726, 0, 0.5972], ["Te", "2a", 0, 0, 0], ["Te", "4i", 0.182, 0, 0.607], ["Te", "4i", 0.4116, 0, 0.1242]], "relaxed_in": "r²SCAN+rVV10", "starting_structure": "a calculated one from the Materials Project"}}, "ground_state": {"method": "r²SCAN+rVV10", "program": "dft", "energy_above_hull_meV_per_atom": 0, "magnetic_order": "none"}, "notes_on_the_results": {"notes": ["Where the edges lie is less sure than the gap, since other valleys may come close.", "In HSE06, by the DFT code, at the same positions and without spin–orbit coupling, the layer's gap is 1.92 eV, indirect by 0.18 eV. The crystal's gap in HSE06 is 1.43 eV.", "In the DFT code's r²SCAN+rVV10, the layer's gap is 1.49 eV with spin–orbit coupling and 1.58 eV without."]}, "run_times": {"this_property": ["r²SCAN+rVV10 single point, 11 runs (7 atoms): from 9 s (72 k-points) to 25 s (18 k-points, cell with vacuum) on 4 vCPUs, summing to 2.4 min.", "r²SCAN+rVV10 relaxation in a fixed cell (7 atoms, 18 k-points, cell with vacuum, 4 steps): 46 s on 4 vCPUs (AMD EPYC).", "r²SCAN+rVV10 relaxation in a fixed cell, 4 runs (7 atoms, 18 k-points, cell with vacuum): from 13 s (3 steps) to 49 s (5 steps) on 16 vCPUs, summing to 2.0 min.", "r²SCAN+rVV10 single point with band energies, 4 runs (7 atoms, 18 k-points, cell with vacuum): from 7 s to 12 s (both of those: bands at 35 k-points) on 16 vCPUs (AMD EPYC), summing to 33 s.", "r²SCAN+rVV10 single point with band energies, 4 runs (7 atoms, 18 k-points, cell with vacuum): from 15 s (bands at 15 k-points) to 24 s (bands at 25 k-points) on 4 vCPUs (AMD EPYC), summing to 81 s.", "HSE06 single point with band energies (7 atoms, 20 k-points, bands at 5 k-points): 94 s on 32 vCPUs (AMD EPYC).", "HSE06 single point with band energies (7 atoms, 81 k-points, bands at 8 k-points): 2.6 min on 16 vCPUs (AMD EPYC).", "r²SCAN+rVV10+SOC single point with band energies (7 atoms, 15 k-points, bands at 12 k-points, cell with vacuum): 50 s on 16 vCPUs (AMD EPYC).", "Together these used 2.8 vCPU-hours."]}}